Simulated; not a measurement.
{"material": "I4/mcm CuAl₂(110) on R-3c GaF₃(0001)", "family": "metals on semiconductors and insulators", "design": {"substrate": "GaF3", "film": "CuAl2", "fit": 1}, "method": "One abrupt interface between two stoichiometric slabs in vacuum, at 0 K, with the film strained to the substrate. Indices are on the axes of each space group's standard setting. Each crystal was relaxed beforehand in r²SCAN+rVV10 in VASP. The learned potential PET-MAD ranked its faces and endings, and with D3 chose the arrangement, and but for magnetic metals and some other magnets set the film's thinning and inner displacements and each slab's far face, which DFT holds as they are. r²SCAN+rVV10 in our DFT code (PAW, 480 eV, dipole correction) relaxed up to 6 Å on each side of the interface, and the same atoms of each slab alone, for up to three pairs of endings. The values are those of the pair with the highest work of separation less the cost of its two cuts, which is the potential's less what the bare slabs gain in DFT. Band edges are those of the unstrained bulk crystals in HSE06, plus any spin–orbit shift from r²SCAN in VASP, lined up by the atoms' potentials in each slab's middle, and followed to the interface along any field there.", "check_against_measurements": {"summary": "The barriers were compared with published measurements on 249 pairs, whatever face was measured and with a pair's two barriers related by its measured gap, and were 0.45 eV off for electrons and 0.53 for holes (root mean square), with the largest misses on wide gaps. Their differences between two substrates under one metal beat predicting none, though for electrons only narrowly without the gaps of over 5 eV, but those between two metals on one substrate didn't: they were 0.44 eV off against 0.38, though 70% of those measured at 0.2 eV or more had the right sign. The works were compared with those of 62 pairs, mostly from liquid drops on ceramics or glass and then raised by 28% (the median by which the solid metals' calculated surface energies exceed their liquids' measured surface tensions), and were 0.76 J/m² too high on average, most of all on nitrides, SiC and diamond, and their differences were worse than predicting none (1.04 against 0.54 J/m²). The dipole is unchecked. Where two metals' barriers were calculated to differ by 0.65 eV or more, the measured difference was typically a third of that, so a ranking of metals is the calculation's, and may not hold in real contacts. The 25 electron barriers that were calculated at 0.6 eV or less, with 1.5 eV or more for holes, were 0.5 eV too low on average. About a fifth of the library was added after this comparison: most of its magnets, ordered alloys and semimetals, every crystal of over 24 atoms, and those with Pr, Nd or a noble gas. Eleven electron barriers with those metals, seven of them Cr's, were then 0.77 eV off, or 0.43 without Cr on BN, which was 2.2 eV too low. Three more were stopped unfinished.", "properties": {"electron barrier": {"bar": "missed, with an error in a change of substrate of 0.63 eV, against a bar of 0.40 and 1.31 for predicting no change", "least_change_taken_as_resolved": "0.65 eV"}, "hole barrier": {"bar": "missed, with an error in a change of substrate of 0.80 eV, against a bar of 0.40 and 1.71 for predicting no change", "least_change_taken_as_resolved": "0.8 eV"}}, "failed": {"a barrier's change between two metals on one substrate": "an error of 0.44 eV, against a bar of 0.40 and 0.38 for predicting no change", "work of separation": "an error in a change of 1.04 J/m², against a bar of 0.45 and 0.54 for predicting no change"}}, "known_limit": "Against measurements of liquid metals on crystals with a gap, this method's works of separation did worse than predicting no change. They are those of ideal, clean faces, and can be many times the measured ones, above all on diamond, SiC and nitrides. Our DFT code often warns that a k-mesh, which is shifted off Γ, lacks the crystal's symmetry. For 107 bulk crystals with that warning, the HSE06 gaps were within 0.1 eV of VASP's. Its effect on the slabs is untested.", "warnings": ["Nothing tests how far the two crystals would react in time, or whether this interface could be grown. Other faces, endings or oxygen contents can give very different values."], "caution": "Some of these results are doubtful; see the notes after them.", "substrate": {"formula": "GaF3", "space_group": "R-3c", "lattice_lengths_A": [4.829, 4.829, 13.186], "face": "(0001)", "cells_in_the_ending": 2, "outer_planes_before_relaxing": "F₃, Ga₂ at 1.1 Å, F₆ at 2.2 Å", "on_the_relaxed_bare_face": "each element's outermost atom lies at a depth of 0.0 Å for F and 1.4 Å for Ga", "hse06_gap_eV": 7.76, "r2scan_rvv10_gap_without_spin_orbit_coupling_eV": 6.19, "spin_orbit_coupling_included": true, "bare_ionisation_energy_eV": 13.82, "bare_electron_affinity_eV": 6.06}, "film": {"formula": "CuAl2", "space_group": "I4/mcm", "lattice_lengths_A": [5.99, 5.99, 4.791], "face": "(110)", "cells_in_the_ending": 1, "outer_planes_before_relaxing": "Al₂, Al at 1.3 Å, Cu₂ at 2.1 Å, Al at 2.9 Å", "on_the_relaxed_bare_face": "each element's outermost atom lies at a depth of 0.0 Å for Al and 2.1 Å for Cu", "note": "The lattice lengths are the unstrained crystal's, and the bare levels the strained film's.", "bare_work_function_eV": 4.51}, "fit": "2 cells of CuAl₂(110) on 2 of GaF₃(0001), with [001] along [11-20], in 40.4 Å² and 108 atoms; the film is strained by +0.8% and −1.3% in the plane and +0.3% along its normal", "values": {"electron_barrier_eV": 1.4, "hole_barrier_eV": 6.36, "work_of_separation_J_per_m2": 2.21, "shortest_distance_across_A": 1.82, "interface_dipole_eV": -2.94}, "standard_errors": {"work_of_separation_J_per_m2": 0.16, "electron_barrier_eV": 0.44, "hole_barrier_eV": 0.44, "interface_dipole_eV": 0.6, "shortest_distance_across_A": 0.02}, "definitions": {"electron_barrier_eV": "The substrate's conduction edge less the Fermi level.", "hole_barrier_eV": "The Fermi level less the substrate's valence edge.", "work_of_separation_J_per_m2": "The energy to part the interface into two relaxed slabs, with the film still strained.", "shortest_distance_across_A": "The shortest distance between an atom of the substrate and one of the film.", "interface_dipole_eV": "How far joining raises the film's levels against the substrate's, from where a common vacuum level puts them.", "standard_errors": "Rough allowances for tied endings, a field in a slab, charge in r²SCAN's bands or a semimetal's gap on the k-mesh. They aren't statistical, and leave out the method's own error."}, "search": ["the learned potential PET-MAD, with D3's dispersion, relaxed 32 placings of 4 pairs of endings, and has a work of separation of 2.32 J/m² for this one", "GaF₃(0001) is made neutral by a partly filled outer plane, and ends, before relaxing and in 2 cells of its face, in F₃, Ga₂ at 1.1 Å, F₆ at 2.2 Å", "CuAl₂ ends, before relaxing and in one cell of its face, in Al₂, Al at 1.3 Å, Cu₂ at 2.1 Å, Al at 2.9 Å"], "other_endings": ["in the same DFT with GaF₃ ending in F, Ga at 1.1 Å, F₅ at 2.2 Å and CuAl₂ ending in Al, Cu₂ at 0.8 Å, Al at 1.5 Å, Al₂ at 2.9 Å, which ranks 0.19 J/m² behind: electron barrier 0.51 eV, hole barrier 7.25 eV, dipole −1.73 eV and work of separation 1.89 J/m², with a bare ionisation energy of 13.46 eV for GaF₃, a bare work function of 4.48 eV for CuAl₂ and Al–F nearest across (its joined cell's furthest atom, of F, moved 2.61 Å; less sure, for a rearranged joined cell, a rearranged bare slab and the start of a reaction or of mixing)", "in the same DFT with GaF₃ ending in F, Ga at 1.1 Å, F₅ at 2.2 Å, which ranks 0.73 J/m² behind: electron barrier 0.77 eV, hole barrier 6.99 eV, dipole −1.96 eV and work of separation 1.35 J/m², with a bare ionisation energy of 13.46 eV for GaF₃ and Al–F nearest across (its joined cell's furthest atom, of F, moved 2.11 Å; less sure, for a rearranged joined cell, a rearranged bare slab and the start of a reaction or of mixing)", "another pair of endings ties with the first, in this ranking or in the potential's alone, so its values could have come first"], "bonding": "shortest distance across 1.82 Å (Al–F, the film's atom first); contacts within 1.17 times their covalent radii and 0.7 Å of both atoms' shortest: Al–F 14.9 per nm² at 1.82–1.87 Å", "structure": {"cell_A": [[-2.415, 4.182, 0.0], [-7.244, -4.182, 0.0], [0.0, 0.0, 46.08]], "symbols": "F F F Ga Ga F F F F F F Ga Ga F F F F F F Ga Ga F F F F F F Ga Ga F F F F F F Ga Ga F F F F F F Ga Ga F F F F F F Ga Ga F F F F F F Ga Ga F F F F F F Ga Ga F F F Al Cu Cu Al Al Al Al Cu Cu Al Al Al Al Cu Cu Al Al Al Al Cu Cu Al Al Al Al Cu Cu Al Al Al Al Cu Cu Al Al Al", "substrate_atoms": 72, "positions_from_the_learned_potential_A": [[-6.23, 1.09, 6.97], [-2.35, 1.77, 6.77], [-6.63, -2.89, 7.36], [-5.06, -2.87, 8.16], [-2.31, 1.43, 8.43], [-3.34, 2.67, 9.32], [-3.04, -0.05, 9.21], [-5.81, 1.54, 9.43], [-5.66, -1.54, 9.41], [-7.89, -0.14, 9.32], [-0.86, 1.46, 9.51], [-4.89, 2.73, 10.45], [-7.17, -1.38, 10.5], [-3.96, -1.24, 11.58], [-4.16, 1.38, 11.56], [-1.54, -0.18, 11.53], [-8.75, -1.25, 11.57], [-6.57, -2.79, 11.6], [-6.36, -0.1, 11.59], [-4.82, 0.01, 12.69], [-2.42, 4.17, 12.67], [-0.88, 1.27, 13.77], [-3.07, 2.79, 13.77], [-3.29, 0.13, 13.77], [-5.71, 1.27, 13.77], [-5.49, -1.39, 13.77], [-8.12, 0.13, 13.77], [-2.41, 1.39, 14.87], [-4.83, -2.79, 14.87], [-3.95, 1.52, 15.97], [-1.76, 0.0, 15.97], [-8.78, -1.52, 15.97], [-6.37, -2.66, 15.97], [-6.59, 0.0, 15.97], [-3.95, -1.52, 15.97], [-2.41, -1.39, 17.06], [-7.24, -1.39, 17.06], [-8.12, -0.13, 18.16], [-7.9, -2.79, 18.16], [-3.29, 2.92, 18.16], [-3.29, -0.13, 18.16], [-5.49, 1.39, 18.16], [-5.71, -1.27, 18.16], [-9.66, -0.0, 19.26], [-4.83, 0.0, 19.26], [-1.54, 0.13, 20.36], [-1.76, 2.79, 20.36], [-6.37, -2.92, 20.36], [-6.37, 0.13, 20.36], [-4.17, -1.39, 20.36], [-3.95, 1.27, 20.36], [-2.41, 1.4, 21.41], [-7.25, 1.39, 21.42], [-5.69, -1.56, 22.59], [-7.9, -0.0, 22.57], [-0.91, 1.52, 22.6], [-3.27, 2.69, 22.53], [-3.11, 0.03, 22.54], [-5.72, 1.52, 22.57], [-7.23, -1.4, 23.63], [-2.41, -1.37, 23.56], [-8.71, -1.29, 24.87], [-6.59, -2.76, 24.84], [-6.35, -0.12, 24.71], [-3.85, -1.29, 24.83], [-4.05, 1.49, 24.71], [-1.58, -0.09, 24.7], [-0.07, -0.03, 25.82], [-4.76, 0.1, 25.76], [-6.58, -1.26, 27.36], [-7.22, 1.15, 27.27], [-2.36, 1.15, 27.27], [-4.53, 1.04, 39.31], [-2.11, 1.04, 38.89], [-3.32, 3.13, 38.89], [-3.32, -1.05, 38.17], [-3.34, 1.72, 36.78], [-5.71, 0.35, 36.78], [-3.32, -1.05, 35.44], [-3.32, 3.13, 34.69], [-2.11, 1.04, 34.69], [-4.52, 1.04, 33.91], [-2.18, -0.4, 32.59], [-4.51, -1.73, 32.55], [-4.57, 1.03, 31.26], [-2.17, 1.0, 30.45], [-3.35, 3.12, 30.45], [-3.36, -1.08, 29.68], [-3.64, 1.62, 28.48], [-5.83, 0.29, 28.11], [-6.94, -3.14, 39.31], [-6.94, 1.04, 38.89], [-5.73, -1.05, 38.89], [-8.15, -1.05, 38.17], [-5.75, -2.46, 36.78], [-0.88, 0.35, 36.78], [-8.15, -1.05, 35.44], [-5.73, -1.05, 34.69], [-6.94, 1.04, 34.69], [-6.94, -3.15, 33.91], [-6.98, -0.37, 32.57], [-2.08, 2.44, 32.58], [-6.97, -3.13, 31.28], [-6.95, 1.03, 30.39], [-5.75, -1.06, 30.38], [-8.21, -1.06, 29.94], [-6.12, -2.63, 28.47], [-1.04, 0.2, 28.22]], "relaxed_positions_A": [[-6.23, 1.09, 6.97], [-2.35, 1.77, 6.77], [-6.63, -2.89, 7.36], [-5.06, -2.87, 8.16], [-2.31, 1.43, 8.43], [-3.34, 2.67, 9.32], [-3.04, -0.05, 9.21], [-5.81, 1.54, 9.43], [-5.66, -1.54, 9.41], [-7.89, -0.14, 9.32], [-0.86, 1.46, 9.51], [-4.89, 2.73, 10.45], [-7.17, -1.38, 10.5], [-3.96, -1.24, 11.58], [-4.16, 1.38, 11.56], [-1.54, -0.18, 11.53], [-8.75, -1.25, 11.57], [-6.57, -2.79, 11.6], [-6.36, -0.1, 11.59], [-4.82, 0.01, 12.69], [-2.42, 4.17, 12.67], [-0.88, 1.27, 13.77], [-3.07, 2.79, 13.77], [-3.29, 0.13, 13.77], [-5.71, 1.27, 13.77], [-5.49, -1.39, 13.77], [-8.12, 0.13, 13.77], [-2.41, 1.39, 14.87], [-4.83, -2.79, 14.87], [-3.95, 1.52, 15.97], [-1.76, 0.0, 15.97], [-8.78, -1.52, 15.97], [-6.37, -2.66, 15.97], [-6.59, 0.0, 15.97], [-3.95, -1.52, 15.97], [-2.41, -1.39, 17.06], [-7.24, -1.39, 17.06], [-8.12, -0.13, 18.16], [-7.9, -2.79, 18.16], [-3.29, 2.92, 18.16], [-3.29, -0.13, 18.16], [-5.49, 1.39, 18.16], [-5.71, -1.27, 18.16], [-9.66, 0.0, 19.26], [-4.83, 0.0, 19.26], [-1.54, 0.13, 20.36], [-1.76, 2.79, 20.36], [-6.37, -2.92, 20.36], [-6.37, 0.13, 20.36], [-4.17, -1.39, 20.36], [-3.95, 1.27, 20.36], [-2.41, 1.4, 21.45], [-7.25, 1.38, 21.46], [-5.71, -1.58, 22.58], [-7.89, -0.03, 22.55], [-0.9, 1.52, 22.58], [-3.29, 2.7, 22.5], [-3.11, 0.0, 22.51], [-5.7, 1.51, 22.52], [-7.25, -1.42, 23.69], [-2.42, -1.38, 23.58], [-8.77, -1.29, 24.83], [-6.64, -2.79, 24.87], [-6.37, -0.13, 24.71], [-3.9, -1.31, 24.76], [-4.06, 1.47, 24.65], [-1.61, -0.08, 24.68], [-0.13, -0.09, 25.89], [-4.75, 0.08, 25.78], [-6.51, -1.09, 27.6], [-7.13, 1.33, 27.44], [-2.26, 1.21, 27.48], [-4.49, 1.12, 39.56], [-2.08, 1.11, 39.13], [-3.29, 3.2, 39.13], [-3.29, -0.98, 38.41], [-3.31, 1.8, 37.02], [-5.68, 0.43, 37.02], [-3.28, -0.98, 35.68], [-3.29, 3.2, 34.93], [-2.08, 1.11, 34.93], [-4.49, 1.11, 34.15], [-2.17, -0.31, 32.79], [-4.47, -1.65, 32.77], [-4.56, 1.16, 31.47], [-2.14, 1.11, 30.67], [-3.33, 3.23, 30.61], [-3.33, -0.95, 29.92], [-3.56, 1.7, 28.67], [-5.72, 0.46, 28.2], [-6.91, -3.07, 39.56], [-6.91, 1.11, 39.13], [-5.7, -0.98, 39.13], [-8.12, -0.98, 38.41], [-5.72, -2.39, 37.02], [-0.85, 0.43, 37.02], [-8.11, -0.98, 35.68], [-5.7, -0.98, 34.93], [-6.91, 1.11, 34.93], [-6.91, -3.07, 34.15], [-6.97, -0.29, 32.79], [-2.06, 2.53, 32.8], [-6.96, -3.03, 31.51], [-6.94, 1.13, 30.59], [-5.73, -0.95, 30.62], [-8.18, -0.94, 30.13], [-6.06, -2.52, 28.65], [-0.9, 0.27, 28.35]], "largest_force_eV_per_A": 0.065}, "notes_on_the_results": {"warnings": ["GaF₃'s bare levels, and so the dipole, are those of its partly filled plane, and may be far from a real surface's. So may the line-up, where the crystals hardly bond.", "The joined cell has rearranged, moving an atom of F in GaF₃ by 1.6 Å, and another search could end elsewhere.", "The crystals have begun to react or mix, and the values include that. These atoms have lost at least half of their shortest bonds to their own crystal, and are bonded to the other: 3 F of GaF₃ (from Ga to Al).", "Alone, the slab of GaF₃ has rearranged, moving an atom of F by 1.6 Å. Its bare levels are that slab's, and the work is measured against it.", "The calculated cell of GaF₃ differs in shape from its measured one by over 5%, so the fit and the strains may not be the real crystal's."]}, "run_times": ["structure search with the learned potential PET-MAD and D3 (108 atoms): 282 s on 16 vCPUs (Intel Xeon).", "r²SCAN+rVV10 potentials and edges of a bulk crystal in our DFT code (8 atoms): 7 s on 16 vCPUs (AMD EPYC).", "HSE06 band edges of a bulk crystal in our DFT code (8 atoms): 15 s on 16 vCPUs (Intel Xeon).", "r²SCAN+rVV10 relaxation of a slab in our DFT code, 7 runs (36 to 108 atoms): 42 to 395 s each on 16 vCPUs (Intel Xeon).", "r²SCAN+rVV10 single point of a slab in our DFT code, 7 runs (36 to 108 atoms): 58 to 346 s each on 16 vCPUs (Intel Xeon)."]}